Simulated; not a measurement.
{"material": "amorphous SiO₂/largely crystalline HfO₂ with an oxide layer of 75% Y and 25% Ge", "family": "dipole layers between amorphous silica and largely crystalline hafnia", "design": {"dopant": "Y", "codopant": "Ge", "share": 25}, "added_cations_1e14_per_cm2": {"Ge": 1.81, "Y": 5.44}, "method": "Learned potentials made this structure. NEP89 quenched the two films, and PET-MAD relaxed them, and then, with every mass set to 25 u, melted the middle of the stack at 5000 K, held it at 3200 K for 4.5 ps, cooled it to 1400 K in 9 ps and then to 100 K, and relaxed it. r²SCAN at 500 eV (PAW, Γ point, dipole correction) then relaxed it for up to 12 steps, towards 0.12 eV/Å. Atoms tagged 0 stayed where the potentials put them, and those tagged 2 moved as one body. The undoped stacks' and crystalline oxides' values were calculated beforehand in the DFT code, with the same PAW files. A threshold shift is the vacuum step of a blank, which is the same stack with a layer of HfO₂, less this stack's.", "check_against_measurements": "This method missed its check: for six elements, differences between mean shifts were 0.32 V off, where 0.25 was allowed and predicting no change gives 0.44. That supports a large change's direction, and not its size. The other quantities are unchecked. No measured shift was compared for Ge. Measured with Y alone, in other stacks: −0.14 V for 0.1 nm of its oxide, and −0.22 V for 0.7 nm (Zheng et al., IEEE Transactions on Electron Devices, 2022).", "limits": "There is no silicon channel, gate metal or fixed charge, and the layer was put at the interface by hand. The potentials have no explicit long-range electrostatics. PET-MAD's energies favour large dipoles more than r²SCAN's do, so it probably exaggerates differences between layers. The slab's free faces can set its gap. The melt's height is fixed by an assumed volume for each oxide, which the added thickness mostly repeats.", "note": "This is one small glass. Its step scatters from glass to glass by 0.6 to 1.2 V, depending on the layer, so only the mean of many is a prediction. A state's shares are as the DFT code divides it among the atoms, and another division would give other shares.", "zero_of_the_shifts": "The blank only adds HfO₂ to HfO₂, which should shift nothing, yet its vacuum step lies 0.26 ± 0.05 V from that of the stack with no layer, for an unknown cause. So the zero of these shifts is unsure by about that much, and those from the blank were mostly more negative than the measured ones.", "threshold_shift_of_all_cells_V": {"mean": -0.322, "standard_error": 0.075, "cells": 128, "mean_from_the_stack_with_no_layer": -0.057}, "r2SCAN": {"vacuum_step_hafnia_less_silica_eV": -1.149, "slab_gap_eV": 4.232, "highest_filled_state_shares": {"Si": 0.0, "O": 0.96, "Hf": 0.04, "Y": 0.0, "Ge": 0.0}, "lowest_empty_state_shares": {"Si": 0.0, "O": 0.45, "Hf": 0.53, "Y": 0.01, "Ge": 0.01}, "threshold_shift_V": -0.118, "largest_force_left_eV_per_angstrom": 0.068, "dopants": {"Ge": {"effective_coordination_number": 4.35, "oxygen_bond_angstrom": 1.784, "share_of_its_oxygens_on_Si": 0.0, "share_of_its_oxygens_on_Hf": 1.0}, "Y": {"effective_coordination_number": 4.73, "oxygen_bond_angstrom": 2.237, "share_of_its_oxygens_on_Si": 0.65, "share_of_its_oxygens_on_Hf": 0.46}}, "Si_O_Si_bridges": 39, "oxygens_on_one_Si": 18, "O_O_bonds": 0}, "structure_from_the_learned_potentials": {"cell_angstrom": [10.5, 10.5, 29.0], "elements": "Si O Si O O O O O O Si O O Si O O O Si O O O Si O O O Si O O O O O Si O Si Si Si Si Si Si O O O O O Si Si O O O Si O O Si O Si Si O O Si O Si O O O O Si O O O O O Si O O O O Hf O O O O Hf O O Hf O Hf Hf O O O O O Hf O Hf O Hf O Hf Hf Hf O Hf O Hf O Hf O Hf O O Hf O O Hf O Hf O O O O O O Hf Hf Hf Hf O O O O Hf O O O O O O O O O Hf O O Y O Ge O O O O O Y O O O Y Ge Y Y O O O Y O", "tags": "110101100111101110000000111110101111000111001001001010011001101110010001122221121222121211112112111212122211222112112211121112211222222211112212111111111111111111111", "positions_angstrom": [[7.899, 6.101, 14.177], [6.741, 1.569, 14.932], [9.562, 9.841, 6.497], [0.961, 6.848, 10.63], [8.583, 8.67, 5.889], [9.839, 3.758, 11.23], [0.542, 1.516, 12.05], [3.155, 3.699, 8.052], [9.185, 4.072, 5.792], [2.57, 3.711, 13.624], [3.745, 0.308, 9.931], [10.354, 8.648, 11.964], [8.14, 8.108, 9.565], [2.905, 9.26, 7.785], [4.011, 8.229, 9.953], [5.51, 3.083, 9.922], [3.054, 9.462, 9.396], [1.441, 1.63, 7.488], [7.373, 2.01, 5.972], [2.531, 6.176, 7.502], [7.741, 3.559, 6.423], [5.068, 5.57, 7.782], [2.299, 7.861, 5.561], [6.284, 1.317, 8.243], [2.575, 0.932, 14.327], [1.469, 2.899, 9.866], [7.27, 8.928, 10.631], [7.386, 4.47, 11.536], [5.531, 9.246, 14.604], [8.574, 0.166, 7.514], [3.996, 6.089, 13.55], [7.752, 3.458, 8.079], [4.372, 6.812, 10.582], [6.809, 2.584, 9.124], [8.356, 3.18, 11.463], [7.262, 1.267, 13.427], [7.122, 0.737, 6.987], [2.515, 6.272, 5.884], [0.587, 4.054, 7.508], [1.115, 1.098, 15.026], [8.174, 10.403, 13.375], [3.515, 5.611, 9.922], [2.121, 0.061, 5.584], [1.067, 1.28, 5.919], [7.249, 6.014, 11.19], [4.037, 5.784, 5.408], [10.129, 0.573, 5.584], [1.574, 9.375, 10.037], [3.575, 5.255, 8.336], [0.416, 9.106, 7.009], [7.112, 4.932, 14.916], [7.108, 8.424, 6.588], [7.264, 6.703, 12.739], [5.492, 5.781, 6.221], [1.964, 9.177, 6.459], [8.406, 6.606, 10.262], [4.366, 8.766, 16.873], [1.657, 3.068, 8.224], [7.347, 8.009, 8.147], [0.738, 2.928, 11.348], [9.667, 8.608, 9.389], [6.373, 9.893, 6.428], [4.007, 4.49, 13.316], [1.591, 4.028, 12.325], [0.398, 8.338, 10.433], [0.985, 2.749, 5.21], [1.237, 5.369, 5.336], [7.904, 2.182, 10.287], [6.233, 7.219, 5.955], [6.572, 4.59, 5.895], [0.334, 4.105, 5.907], [5.91, 6.376, 10.409], [2.479, 7.313, 18.104], [2.308, 8.267, 21.97], [0.546, 3.333, 23.785], [4.057, 7.153, 22.256], [5.803, 5.747, 21.771], [0.472, 1.843, 20.095], [5.423, 1.24, 17.835], [7.562, 0.526, 23.722], [5.783, 0.498, 19.688], [4.053, 3.337, 23.783], [0.552, 0.524, 23.728], [4.051, 1.902, 22.258], [6.233, 6.291, 17.504], [0.557, 7.15, 22.263], [9.492, 6.233, 19.116], [7.549, 3.336, 23.781], [9.756, 9.687, 15.903], [9.015, 7.985, 17.927], [0.646, 8.081, 14.472], [6.924, 9.399, 19.444], [9.3, 4.486, 23.358], [3.786, 9.884, 19.274], [5.861, 5.963, 19.592], [2.296, 0.49, 21.773], [2.162, 0.843, 19.697], [10.337, 6.08, 17.092], [9.122, 2.407, 18.963], [2.299, 4.485, 23.358], [4.027, 2.9, 18.177], [5.801, 3.018, 21.963], [9.809, 7.652, 15.857], [4.05, 5.777, 23.724], [0.547, 1.9, 22.256], [4.064, 8.585, 23.785], [6.484, 4.33, 16.745], [0.575, 6.894, 20.08], [5.802, 4.487, 23.352], [7.557, 8.586, 23.783], [5.808, 8.27, 21.961], [5.584, 0.39, 15.981], [9.944, 4.32, 19.068], [9.3, 5.746, 21.777], [2.358, 6.067, 19.587], [3.753, 0.745, 15.395], [9.31, 9.738, 23.354], [9.311, 8.268, 21.97], [1.968, 9.441, 16.492], [1.263, 9.879, 18.714], [9.16, 0.352, 18.268], [0.562, 8.583, 23.79], [4.783, 3.446, 16.442], [5.937, 7.817, 16.104], [0.461, 0.361, 16.944], [7.553, 1.902, 22.252], [5.81, 9.735, 23.353], [7.838, 3.351, 17.665], [10.306, 2.276, 17.251], [5.805, 0.493, 21.771], [7.548, 5.778, 23.73], [7.557, 7.153, 22.257], [4.054, 0.526, 23.726], [2.298, 3.014, 21.973], [9.306, 0.493, 21.766], [2.294, 5.742, 21.775], [1.891, 3.95, 15.032], [4.81, 6.687, 14.814], [4.143, 6.831, 20.116], [7.679, 6.602, 19.997], [0.551, 5.775, 23.735], [2.309, 9.736, 23.358], [7.407, 1.745, 20.032], [9.3, 3.02, 21.965], [6.585, 9.119, 12.567], [5.981, 0.881, 12.452], [8.122, 9.468, 18.181], [8.184, 2.483, 12.911], [9.493, 5.953, 14.129], [7.816, 7.451, 15.16], [2.434, 10.089, 13.427], [5.485, 4.195, 18.934], [0.89, 4.079, 16.978], [2.569, 4.432, 18.495], [2.48, 6.518, 13.837], [6.982, 9.507, 16.794], [0.596, 6.538, 12.707], [2.874, 9.014, 17.997], [4.379, 1.813, 11.177], [10.48, 10.271, 13.385], [4.053, 1.852, 20.086], [2.384, 1.763, 17.882], [3.062, 2.157, 13.316], [2.926, 8.507, 14.839], [4.358, 6.984, 12.224]]}, "structure_after_r2SCAN": {"cell_angstrom": [10.5, 10.5, 29.0], "elements": "Si O Si O O O O O O Si O O Si O O O Si O O O Si O O O Si O O O O O Si O Si Si Si Si Si Si O O O O O Si Si O O O Si O O Si O Si Si O O Si O Si O O O O Si O O O O O Si O O O O Hf O O O O Hf O O Hf O Hf Hf O O O O O Hf O Hf O Hf O Hf Hf Hf O Hf O Hf O Hf O Hf O O Hf O O Hf O Hf O O O O O O Hf Hf Hf Hf O O O O Hf O O O O O O O O O Hf O O Y O Ge O O O O O Y O O O Y Ge Y Y O O O Y O", "tags": "110101100111101110000000111110101111000111001001001010011001101110010001122221121222121211112112111212122211222112112211121112211222222211112212111111111111111111111", "positions_angstrom": [[7.675, 6.257, 14.026], [6.5, 1.748, 14.76], [9.562, 9.841, 6.497], [0.932, 6.992, 10.513], [8.583, 8.67, 5.889], [9.704, 3.876, 11.051], [0.29, 1.634, 11.94], [3.155, 3.699, 8.052], [9.185, 4.072, 5.792], [2.376, 3.864, 13.482], [3.734, 0.424, 9.855], [10.27, 8.76, 11.856], [8.148, 8.227, 9.536], [2.905, 9.26, 7.785], [3.98, 8.353, 9.968], [5.433, 3.207, 9.78], [3.032, 9.568, 9.371], [1.441, 1.63, 7.488], [7.373, 2.01, 5.972], [2.531, 6.176, 7.502], [7.741, 3.559, 6.423], [5.068, 5.57, 7.782], [2.299, 7.861, 5.561], [6.284, 1.317, 8.243], [2.298, 1.093, 14.145], [1.462, 2.93, 9.859], [7.252, 9.083, 10.538], [7.282, 4.602, 11.411], [5.231, 9.407, 14.369], [8.574, 0.166, 7.514], [3.843, 6.207, 13.392], [7.752, 3.458, 8.079], [4.362, 6.902, 10.497], [6.749, 2.619, 9.085], [8.237, 3.299, 11.387], [7.051, 1.437, 13.275], [7.122, 0.737, 6.987], [2.515, 6.272, 5.884], [0.587, 4.054, 7.508], [0.824, 1.328, 14.792], [7.878, 10.527, 13.182], [3.501, 5.666, 9.907], [2.121, 0.061, 5.584], [1.067, 1.28, 5.919], [7.182, 6.154, 11.082], [4.037, 5.784, 5.408], [10.129, 0.573, 5.584], [1.551, 9.538, 10.003], [3.575, 5.255, 8.336], [0.416, 9.106, 7.009], [6.832, 5.087, 14.69], [7.108, 8.424, 6.588], [7.108, 6.871, 12.59], [5.492, 5.781, 6.221], [1.964, 9.177, 6.459], [8.422, 6.744, 10.268], [4.099, 8.97, 16.66], [1.657, 3.068, 8.224], [7.347, 8.009, 8.147], [0.581, 3.031, 11.262], [9.652, 8.751, 9.304], [6.373, 9.893, 6.428], [3.826, 4.606, 13.168], [1.379, 4.182, 12.202], [0.377, 8.483, 10.349], [0.985, 2.749, 5.21], [1.237, 5.369, 5.336], [7.779, 2.222, 10.291], [6.233, 7.219, 5.955], [6.572, 4.59, 5.895], [0.334, 4.105, 5.907], [5.897, 6.53, 10.217], [2.114, 7.578, 17.778], [1.925, 8.53, 21.665], [0.162, 3.596, 23.48], [3.674, 7.416, 21.952], [5.419, 6.01, 21.466], [0.116, 2.079, 19.8], [5.087, 1.476, 17.564], [7.178, 0.789, 23.417], [5.424, 0.726, 19.405], [3.67, 3.6, 23.478], [0.168, 0.787, 23.423], [3.668, 2.165, 21.954], [5.948, 6.504, 17.268], [0.174, 7.413, 21.958], [9.113, 6.402, 18.929], [7.166, 3.599, 23.476], [9.521, 9.846, 15.622], [8.706, 8.18, 17.719], [0.462, 8.108, 14.375], [6.578, 9.634, 19.189], [8.916, 4.749, 23.053], [3.46, 10.134, 19.018], [5.473, 6.193, 19.312], [1.912, 0.753, 21.468], [1.808, 1.097, 19.408], [10.043, 6.246, 16.947], [8.765, 2.605, 18.702], [1.916, 4.748, 23.054], [3.672, 3.144, 17.872], [5.418, 3.281, 21.658], [9.555, 7.788, 15.699], [3.666, 6.04, 23.42], [0.164, 2.163, 21.951], [3.68, 8.848, 23.48], [6.144, 4.548, 16.505], [0.207, 7.14, 19.798], [5.419, 4.75, 23.048], [7.173, 8.849, 23.478], [5.424, 8.533, 21.657], [5.295, 0.577, 15.754], [9.589, 4.503, 18.86], [8.917, 6.009, 21.473], [1.976, 6.328, 19.262], [3.5, 1.027, 15.19], [8.927, 10.001, 23.049], [8.927, 8.531, 21.665], [1.746, 9.78, 16.216], [0.943, 10.106, 18.441], [8.849, 0.542, 18.024], [0.178, 8.846, 23.486], [4.441, 3.685, 16.157], [5.683, 8.023, 15.896], [0.142, 0.588, 16.688], [7.169, 2.165, 21.947], [5.427, 9.998, 23.048], [7.499, 3.597, 17.433], [9.908, 2.477, 16.964], [5.421, 0.756, 21.466], [7.165, 6.041, 23.425], [7.174, 7.416, 21.953], [3.67, 0.789, 23.422], [1.915, 3.277, 21.668], [8.922, 0.756, 21.462], [1.91, 6.005, 21.47], [1.685, 4.158, 14.868], [4.532, 6.803, 14.722], [3.756, 7.077, 19.806], [7.279, 6.844, 19.739], [0.168, 6.038, 23.43], [1.925, 9.998, 23.054], [7.034, 1.984, 19.747], [8.916, 3.283, 21.66], [6.216, 9.344, 12.302], [5.759, 1.134, 12.278], [7.811, 9.662, 17.963], [8.055, 2.635, 12.847], [9.264, 6.074, 14.016], [7.569, 7.594, 15.01], [2.17, 10.221, 13.3], [5.12, 4.419, 18.656], [0.544, 4.24, 16.74], [2.232, 4.684, 18.206], [2.325, 6.689, 13.482], [6.717, 9.715, 16.548], [0.382, 6.62, 12.543], [2.574, 9.271, 17.725], [4.17, 2.062, 11.015], [10.194, 10.405, 13.254], [3.682, 2.109, 19.788], [1.991, 2.036, 17.593], [2.799, 2.306, 13.115], [2.657, 8.605, 14.665], [4.42, 7.06, 12.128]]}, "run_times": ["melt and quench of 2 cells with the learned potential PET-MAD, 64 runs (165 atoms): 2,286 to 6,324 s each on 4 vCPUs (AMD EPYC, Intel Xeon).", "r²SCAN relaxation, 128 runs (165 atoms): 93 to 1,275 s each on 16 vCPUs (AMD EPYC, Intel Xeon).", "HSE06 single point, 4 runs (165 atoms): 415 to 929 s each on 16 vCPUs (AMD EPYC, Intel Xeon)."]}